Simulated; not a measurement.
{"formula": "Sr4PtAu3", "space_group": "Pmm2", "property": "relaxed structure and formation energy", "method": {"name": "r²SCAN", "program": "our DFT code", "known_error": "On alloys and other crystals with few anions or none in our tests, it missed measured formation enthalpies by 0.05 eV per atom and volumes by 1.5% on average. Its competing phases and elements may have used one too. Put on one zero, their energies agreed within 0.13 meV per atom in nine of ten, but about one magnetic run in fifty ended in another state."}, "notes": ["A learned potential took the relaxation's first steps, and DFT finished it. No distortion of lower symmetry was looked for, except any that an order of spins or orbitals brings, so the crystal may be unstable against one.", "The values with spin–orbit coupling rest on a further run, with no atom moved. All the others leave it out. In our tests on six compounds, our DFT code and VASP differed by 0.01 eV per atom on average in the coupling's effect on the formation energy.", "The hull is built from a list of measured and predicted phases of these elements, in the same method. Most of those were relaxed by a learned potential and then loosely by DFT, which in a few left the potential's cell as it was.", "In our tests the cohesive energies of 22 transition metals missed by 0.4 eV per atom on average, and a compound carries its elements' errors in proportion.", "The states at the Fermi level are averaged over about 0.1 eV.", "A label such as Sr1 counts that element's sites, in the structure's order.", "The formation energy is relative to fcc Sr (ferromagnetic in r²SCAN, unlike the real metal; the moments lower that metal by about 8 meV per Sr atom), fcc Pt and fcc Au.", "Our list of phases has no other structure of this formula, so none was compared."], "values": {"formation_energy_eV_per_atom": -0.843, "energy_above_hull_meV_per_atom": 6, "cohesive_energy_eV_per_atom": 3.73, "band_gap_eV": 0.0, "states_at_fermi_level_per_eV_per_atom": 0.48, "unenhanced_sommerfeld_coefficient_mJ_per_K2_per_mol_of_atoms": 1.12, "density_g_per_cm3": 8.23, "volume_Å3_per_atom": 28.67, "magnetic_order": "none", "formation_energy_with_spin_orbit_eV_per_atom": -0.824, "band_gap_with_spin_orbit_eV": 0.0, "states_at_fermi_level_with_spin_orbit_per_eV_per_atom": 0.51, "dimensions_of_bonding": 3, "is_polar": true, "nearest_neighbours_Å": {"Pt–Au": 2.89, "Au–Au": 2.91, "Sr–Pt": 3.16, "Sr–Au": 3.24}, "neighbours": {"Sr1": "1 Pt at 3.16 Å, 6 Au (4 at 3.28 and 2 at 3.35 Å) and 6 Sr (4 at 4.01 and 2 at 4.05 Å)", "Sr2": "7 Au (4 at 3.26, 1 at 3.27 and 2 at 3.29 Å) and 6 Sr (2 at 4.05 and 4 at 4.11 Å)", "Sr3": "2 Pt at 3.19 Å, 5 Au (4 at 3.24 and 1 at 3.36 Å) and 6 Sr (2 at 3.85 and 4 at 4.11 Å)", "Sr4": "3 Au (2 at 3.24 and 1 at 3.28 Å), 4 Pt at 3.25 Å and 6 Sr (2 at 3.85 and 4 at 4.01 Å)", "Pt": "2 Au at 2.89 Å and 7 Sr (1 at 3.16, 2 at 3.19 and 4 at 3.25 Å)", "Au1": "2 Pt at 2.89 Å (108° apart) and 7 Sr (6 at 3.24 and 1 at 3.27 Å)", "Au2 and Au3": "2 Au at 2.91 Å (106° apart) and 7 Sr at 3.26 to 3.36 Å"}, "lowest_mixture_of_other_formulas": [{"formula": "SrAu", "space_group": "P2_1/m", "share_of_atoms": 0.5, "formation_energy_eV_per_atom": -0.822, "structure_is_from": "the Materials Project"}, {"formula": "Sr2PtAu", "space_group": "P2_1/m", "share_of_atoms": 0.5, "formation_energy_eV_per_atom": -0.875, "structure_is_from": "Alexandria"}], "energy_above_that_mixture_meV_per_atom": 6}, "structure": {"cell": {"a": 4.301, "b": 4.658, "c": 11.45}, "sites": [["Sr", "1a", 0, 0, 0], ["Sr", "1b", 0, 0.5, 0.2898], ["Sr", "1c", 0.5, 0, 0.5184], ["Sr", "1d", 0.5, 0.5, 0.7862], ["Pt", "1a", 0, 0, 0.7241], ["Au", "1b", 0, 0.5, 0.575], ["Au", "1c", 0.5, 0, 0.2247], ["Au", "1d", 0.5, 0.5, 0.0727]], "relaxed_in": "r²SCAN", "before_relaxation": {"source": "a calculated one from the Alexandria database", "space_group": "Pmm2", "cell": {"a": 4.298, "b": 4.702, "c": 11.584}, "sites": [["Sr", "1a", 0, 0, 0], ["Sr", "1b", 0, 0.5, 0.2889], ["Sr", "1c", 0.5, 0, 0.5193], ["Sr", "1d", 0.5, 0.5, 0.7855], ["Pt", "1a", 0, 0, 0.7256], ["Au", "1b", 0, 0.5, 0.5732], ["Au", "1c", 0.5, 0, 0.2274], ["Au", "1d", 0.5, 0.5, 0.0705]]}}, "notes_on_the_results": {"notes": ["The relaxed crystal is itself among the listed phases, one from Alexandria.", "No lower state came from starting with parallel or opposed spins."]}, "run_times": {"relaxation_and_ground_state": ["The learned potential PET-MAD, first guess at the structure, which DFT may not use (8 atoms): 9 s on 4 vCPUs (Intel Xeon).", "Our DFT code, r²SCAN single point, 13 runs (8 atoms): from 18 s (128 k-points, light settings) to 42 s (384 k-points) on 4 vCPUs (AMD EPYC), summing to 6.3 min.", "Our DFT code, r²SCAN relaxation, 2 runs (8 atoms, 4 steps): 14 s (168 k-points) and 21 s (384 k-points) on 16 vCPUs (AMD EPYC).", "Our DFT code, r²SCAN single point with band energies (8 atoms, 210 k-points, bands at 186 k-points): 17 s on 16 vCPUs (AMD EPYC).", "Our DFT code, r²SCAN single point with density of states (8 atoms, 96 k-points, 768-point k-mesh for the density of states): 14 s on 16 vCPUs (AMD EPYC).", "Our DFT code, r²SCAN+SOC single point with density of states (8 atoms, 96 k-points, 768-point k-mesh for the density of states): 62 s on 16 vCPUs (AMD EPYC).", "Together these used 60 vCPU-minutes."]}}